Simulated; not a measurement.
{"formula": "InTe", "space_group": "P4/m", "property": "electric field gradients and quadrupole couplings", "method": {"name": "r²SCAN+rVV10", "program": "dft", "known_error": "In our tests on 74 crystals, 83 quadrupole couplings of various elements lay typically 10% from the measured ones, and within 25% four times in five, though small ones can be far off."}, "notes": ["The gradients are for atoms at rest. Vzz is the tensor's principal value of largest size. A coupling is the size of eQVzz/h, for the isotope's tabulated quadrupole moment Q (Stone, IAEA, INDC(NDS)-0833, 2021). A site's number counts its element's sites in the structure's order.", "Spin–orbit coupling is left out, which can move the gradients at and beside In and Te. In our tests it moved some heavy elements' by next to nothing, and Bi's in Bi₂Se₃ by over half."], "caution": "Some of these results are doubtful; see the notes after them.", "structure": {"cell": {"a": 11.716, "c": 4.241}, "sites": [["In", "4j", 0.0323, 0.3863, 0], ["In", "4k", 0.2639, 0.6115, 0.5], ["Te", "4j", 0.2744, 0.4105, 0], ["Te", "4k", 0.0494, 0.7501, 0.5]], "relaxed_in": "r²SCAN+rVV10", "starting_structure": "a calculated one from the Alexandria database"}, "values": {"sites": {"In1": {"Vzz_1e21_V_per_m2": -11.1, "asymmetry": 0.17, "Vzz_axis": "at right angles to c (towards a neighbouring In)", "isotope": "115In", "quadrupole_coupling_size_MHz": 207, "highest_NQR_line_MHz": 34.4}, "In2": {"Vzz_1e21_V_per_m2": -1.86, "asymmetry": 0.42, "Vzz_axis": "at right angles to c", "isotope": "115In", "quadrupole_coupling_size_MHz": 34.8, "highest_NQR_line_MHz": 5.71}, "Te1": {"Vzz_1e21_V_per_m2": -9.78, "asymmetry": 0.71}, "Te2": {"Vzz_1e21_V_per_m2": 6.03, "asymmetry": 0.24}}}, "ground_state": {"method": "r²SCAN+rVV10", "program": "dft", "energy_above_hull_meV_per_atom": 128, "magnetic_order": "none"}, "notes_on_the_results": {"notes": ["By Löwdin's projections, In1's p orbital along the axis of Vzz holds 0.71 electrons, and the two across it 0.55 each on average; In2's p orbital along the axis of Vzz holds 0.51 electrons, and the two across it 0.50 each on average. These counts move charge from anions to cations, so they compare only between sites with like neighbours, and to about 0.03 electron. In our tests an imbalance of under 0.2 electron followed the gradient poorly.", "At Te1 and Te2, a coarser mesh of k-points may change the gradient by up to a quarter, or by 0.04 × 10²¹ V/m² where it is small.", "The remaining notes are on the crystal's structure and ground state.", "The crystal lies 128 meV per atom above another structure of this formula, one built by analogy with a form of InSe, in space group R3m."]}, "run_times": {"this_property": ["r²SCAN+rVV10 single point with electric field gradients, 2 runs (16 atoms): 16 s (324 k-points) and 19 s (144 k-points) on 16 vCPUs.", "r²SCAN+rVV10 single point (16 atoms, 144 k-points): 29 s on 16 vCPUs (Intel Xeon).", "Together these used 17 vCPU-minutes."]}}